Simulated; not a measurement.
{"formula": "Sc3Zn4Ga2", "space_group": "C2/m", "property": "magnetic moments under pressure", "method": {"name": "r²SCAN, from cells of slightly less and more volume with the shape and atoms relaxed, at 0 K", "program": "dft", "known_error": "In our tests of r²SCAN on three strongly magnetic metals, the net moment's fall with pressure was within 12% of the measured one in two of them, but three times too small in YFe₂, and in 29 crystals whose d ln m/d ln V was 1 or more, another meta-GGA found no magnetic order in half, and typically differed by a factor of two in the rest."}, "caution": "The crystal's structure or ground state is in some doubt; see the notes after the results.", "structure": {"cell": {"a": 9.845, "b": 4.294, "c": 8.126, "beta": 115.61}, "sites": [["Sc", "2a", 0, 0, 0], ["Sc", "4i", 0.3334, 0, 0.3306], ["Zn", "4i", 0.0653, 0, 0.4006], ["Zn", "4i", 0.2868, 0, 0.9566], ["Ga", "4i", 0.3903, 0, 0.725]], "relaxed_in": "r²SCAN", "starting_structure": "a calculated one from the Alexandria database"}, "values": {"log_moment_slope_with_log_volume": -0.83, "hydrostatic_bulk_modulus_GPa": 87.2}, "ground_state": {"method": "r²SCAN", "program": "dft", "energy_above_hull_meV_per_atom": 20, "magnetic_order": "ferromagnetic"}, "notes_on_the_results": {"notes": ["With 2% less and more volume (steps of 0.02 in ln V), and the shape and atoms relaxed, in the same magnetic order, the pressure changes by +1.82 and −1.67 GPa, which is a bulk modulus of 87.2 GPa. Each 1% of volume changes a by 0.35%, b by 0.25% and c by 0.30%, and the angles too.", "The integral of the spin density's size, which is 0.12 μB per atom, changes by +1.60% when squeezed and by −1.73% when stretched, so d ln m/d ln V is −0.83. The net moment changes by +0.019 and −0.020 μB per formula unit.", "The remaining notes are on the crystal's structure and ground state.", "DFT often gives a metal weak moments that the real one lacks, so this one's may not be real."]}, "run_times": {"this_property": ["r²SCAN relaxation in a fixed cell, 7 runs (9 atoms, 576 k-points, spin-polarised): from 29 s (2 steps) to 64 s (4 steps) on 16 vCPUs (AMD EPYC), summing to 5.4 min."]}}